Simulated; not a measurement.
{"material": "Si₀.₂₁₈₇₅Ge₀.₇₈₁₂₅/Si₀.₉₀₆₂₅Sn₀.₀₉₃₇₅ on Si₀.₃₇₅Ge₀.₆₂₅(001)", "family": "junctions of silicon, germanium and tin", "design": {"substrate": "Si0.375Ge0.625", "face": "001", "first": "Si0.21875Ge0.78125", "second": "Si0.90625Sn0.09375"}, "junction": "Si₀.₂₁₈₇₅Ge₀.₇₈₁₂₅/Si₀.₉₀₆₂₅Sn₀.₀₉₃₇₅ on Si₀.₃₇₅Ge₀.₆₂₅(001)", "substrate": "Si0.375Ge0.625", "face": "001", "method": "VASP 6.6.1. Each layer is strained to the substrate's lattice and relaxed in r²SCAN+rVV10. Its band edges are HSE06's, plus the shift that spin–orbit coupling gives the valence edge in r²SCAN. A superlattice of the two, relaxed in r²SCAN, lines them up. An alloy's conduction edge is the centre of its lowest unfolded valley. In both layers, high levels have a lower weight in that centre, which falls to nothing between 1.2 and 1.6 eV above the mean energy of the lower half of the valley's weight. In both layers, the small cell gives only each valley's mean over its equivalent points, which is split as the same strain splits it in the parent crystals, by their HSE06 runs. A parent with no gap, or with no run under this sign of strain, takes a similar crystal's splitting. In group IV, X keeps the small cell's own splitting. An alloy's valence edge comes from the centre of its cell's three top levels, split again by the standard three-band formula, with its parents' calculated splitting under this strain and the cell's own strength of spin–orbit coupling.", "check_against_measurements": {"summary": "Against 19 measured junctions on (001), the barrier for holes missed by 0.10 eV on average, which passed narrowly. Most were measured by only one laboratory each, 17 have pure silicon as one side, and only three differ in tin, by up to 10%. The four barriers for electrons all join silicon to alloys with at most 35% germanium, so those in germanium-rich or tin alloys are unchecked, as are junctions of germanium with its tin alloys, the (110) face and the gaps.", "properties": {"barrier for holes": {"bar": "met", "least_change_taken_as_resolved": "0.2 eV"}, "barrier for electrons": {"bar": "missed, with only four measured junctions against the six needed, though those were 0.05 eV off on average", "least_change_taken_as_resolved": "0.2 eV"}}}, "limits": "The atoms are at rest and the interfaces abrupt. Each layer is taken as coherent and uniform, whether or not it could be grown so. This method's gaps are mostly too small, by up to about 0.3 eV in cubic III–V compounds, 0.5 in cubic II–VI ones and 0.9 in ZnO, so it can close a narrow gap that is really open. Against the centre of the top levels in cells of 256 atoms, in r²SCAN without spin–orbit coupling, an alloy's valence edge was mostly within 0.04 eV, but up to 0.12 too low in alloys of very unlike anions, whose highest, partly localised level lay up to 0.18 above it. The small cell also mixes the valleys, so the conduction edge can lie 0.3 eV or more above the cell's lowest level, and is then uncertain by about 0.1. The check against measurements was made without the lower weight of high levels or the parents' splitting of the valleys, so it doesn't test those steps.", "definition": "A barrier is the step in energy that a carrier meets in passing from the first layer into the second, as the mean of the superlattice's two interfaces. For electrons it is the second layer's conduction edge less the first's, and for holes the first layer's valence edge less the second's.", "barriers_eV": {"HSE06": {"electrons": -0.423, "holes": null}, "HSE06 with spin–orbit coupling": {"electrons": -0.423, "holes": null}}, "alignment_as_calculated": null, "first_layer": {"material": "Si0.21875Ge0.78125", "cell": "one special quasirandom structure of 32 atoms", "unstrained_a_by_Vegards_law_A": 5.602, "mean_strain_in_plane_percent": -0.61, "strain_along_growth_axis_percent": 0.3, "mean_tensile_stress_in_plane_GPa": -0.8, "mean_bond_lengths_A": {"Ge–Ge": 2.436, "Si–Ge": 2.395, "Si–Si": 2.364}, "band_gap_eV": {"HSE06": 0.958, "HSE06 with spin–orbit coupling": 0.877}, "HSE06_valleys_above_conduction_edge_eV": {"Δ": [0.0, 0.0, 0.11], "L": [0.12, 0.12, 0.12, 0.12], "X": [0.14, 0.14, 0.16], "Γ": [0.69]}, "splitting_of_top_two_valence_bands_from_its_parents_under_this_strain_eV": 0.053, "small_cells_own_highest_level_above_the_valence_edge_eV": -0.001, "structure_before_relaxing": {"cell_A": [[7.874, 0.0, 0.0], [0.0, 7.874, 0.0], [0.0, 0.0, 11.268]], "symbols": ["Ge", "Si", "Ge", "Si", "Ge", "Si", "Ge", "Si", "Ge", "Ge", "Si", "Ge", "Ge", "Ge", "Ge", "Ge", "Si", "Si", "Ge", "Ge", "Ge", "Ge", "Ge", "Ge", "Ge", "Ge", "Ge", "Ge", "Ge", "Ge", "Ge", "Ge"], "positions_A": [[0.0, 0.0, 0.704], [1.969, 0.0, 2.113], [1.969, 1.969, 3.521], [0.0, 1.969, 4.93], [0.0, 0.0, 6.338], [1.969, 0.0, 7.747], [1.969, 1.969, 9.155], [0.0, 1.969, 10.564], [0.0, 3.937, 0.704], [1.969, 3.937, 2.113], [1.969, 5.906, 3.521], [0.0, 5.906, 4.93], [0.0, 3.937, 6.338], [1.969, 3.937, 7.747], [1.969, 5.906, 9.155], [0.0, 5.906, 10.564], [3.937, 0.0, 0.704], [5.906, 0.0, 2.113], [5.906, 1.969, 3.521], [3.937, 1.969, 4.93], [3.937, 0.0, 6.338], [5.906, 0.0, 7.747], [5.906, 1.969, 9.155], [3.937, 1.969, 10.564], [3.937, 3.937, 0.704], [5.906, 3.937, 2.113], [5.906, 5.906, 3.521], [3.937, 5.906, 4.93], [3.937, 3.937, 6.338], [5.906, 3.937, 7.747], [5.906, 5.906, 9.155], [3.937, 5.906, 10.564]]}, "structure_after_relaxing": {"cell_A": [[7.874, 0.0, 0.0], [0.0, 7.874, 0.0], [0.0, 0.0, 11.237]], "symbols": ["Ge", "Si", "Ge", "Si", "Ge", "Si", "Ge", "Si", "Ge", "Ge", "Si", "Ge", "Ge", "Ge", "Ge", "Ge", "Si", "Si", "Ge", "Ge", "Ge", "Ge", "Ge", "Ge", "Ge", "Ge", "Ge", "Ge", "Ge", "Ge", "Ge", "Ge"], "positions_A": [[0.004, 0.023, 0.731], [1.986, -0.017, 2.108], [1.946, 1.937, 3.506], [0.005, 1.952, 4.903], [0.031, 0.024, 6.314], [1.961, 0.008, 7.726], [1.945, 1.933, 9.142], [0.009, 1.954, 10.547], [0.01, 3.913, 0.679], [1.96, 3.957, 2.131], [1.967, 5.938, 3.479], [0.029, 5.923, 4.881], [0.004, 3.914, 6.278], [1.963, 3.928, 7.73], [1.968, 5.939, 9.113], [0.005, 5.919, 10.541], [3.933, 0.001, 0.757], [5.888, 0.007, 2.085], [5.929, 1.93, 3.512], [3.933, 1.957, 4.91], [3.907, 0.001, 6.344], [5.915, 0.006, 7.72], [5.929, 1.961, 9.167], [3.928, 1.93, 10.57], [3.928, 3.936, 0.709], [5.915, 3.927, 2.106], [5.906, 5.94, 3.482], [3.907, 5.919, 4.887], [3.933, 3.938, 6.309], [5.91, 3.933, 7.725], [5.906, 5.914, 9.136], [3.932, 5.944, 10.564]]}}, "second_layer": {"material": "Si0.90625Sn0.09375", "cell": "one special quasirandom structure of 32 atoms", "unstrained_a_by_Vegards_law_A": 5.535, "mean_strain_in_plane_percent": 0.6, "strain_along_growth_axis_percent": -0.56, "mean_tensile_stress_in_plane_GPa": 1.1, "mean_bond_lengths_A": {"Si–Si": 2.375, "Si–Sn": 2.531, "Sn–Sn": 2.695}, "band_gap_eV": {"HSE06": 0.865, "HSE06 with spin–orbit coupling": 0.826}, "HSE06_valleys_above_conduction_edge_eV": {"Δ": [0.1, 0.1, 0.0], "X": [0.21, 0.22, 0.05], "L": [0.85, 0.85, 0.85, 0.85], "Γ": [1.91]}, "splitting_of_top_two_valence_bands_from_its_parents_under_this_strain_eV": 0.056, "small_cells_own_highest_level_above_the_valence_edge_eV": null, "structure_before_relaxing": {"cell_A": [[7.874, 0.0, 0.0], [0.0, 7.874, 0.0], [0.0, 0.0, 11.008]], "symbols": ["Si", "Si", "Si", "Si", "Si", "Si", "Si", "Si", "Si", "Si", "Si", "Si", "Si", "Si", "Si", "Si", "Si", "Si", "Si", "Si", "Si", "Si", "Sn", "Si", "Si", "Si", "Si", "Si", "Si", "Sn", "Si", "Sn"], "positions_A": [[0.0, 0.0, 0.688], [1.969, 0.0, 2.064], [1.969, 1.969, 3.44], [0.0, 1.969, 4.816], [0.0, 0.0, 6.192], [1.969, 0.0, 7.568], [1.969, 1.969, 8.944], [0.0, 1.969, 10.32], [0.0, 3.937, 0.688], [1.969, 3.937, 2.064], [1.969, 5.906, 3.44], [0.0, 5.906, 4.816], [0.0, 3.937, 6.192], [1.969, 3.937, 7.568], [1.969, 5.906, 8.944], [0.0, 5.906, 10.32], [3.937, 0.0, 0.688], [5.906, 0.0, 2.064], [5.906, 1.969, 3.44], [3.937, 1.969, 4.816], [3.937, 0.0, 6.192], [5.906, 0.0, 7.568], [5.906, 1.969, 8.944], [3.937, 1.969, 10.32], [3.937, 3.937, 0.688], [5.906, 3.937, 2.064], [5.906, 5.906, 3.44], [3.937, 5.906, 4.816], [3.937, 3.937, 6.192], [5.906, 3.937, 7.568], [5.906, 5.906, 8.944], [3.937, 5.906, 10.32]]}, "structure_after_relaxing": {"cell_A": [[7.874, 0.0, 0.0], [0.0, 7.874, 0.0], [0.0, 0.0, 11.008]], "symbols": ["Si", "Si", "Si", "Si", "Si", "Si", "Si", "Si", "Si", "Si", "Si", "Si", "Si", "Si", "Si", "Si", "Si", "Si", "Si", "Si", "Si", "Si", "Sn", "Si", "Si", "Si", "Si", "Si", "Si", "Sn", "Si", "Sn"], "positions_A": [[0.043, -0.008, 0.74], [1.952, -0.003, 2.12], [1.95, 1.948, 3.439], [0.02, 1.947, 4.783], [0.023, 0.0, 6.135], [1.949, 0.013, 7.542], [1.96, 1.965, 8.952], [0.132, 1.96, 10.445], [0.022, 3.958, 0.716], [1.951, 3.94, 2.12], [1.967, 5.923, 3.418], [0.037, 5.918, 4.762], [0.133, 3.927, 6.041], [1.944, 3.918, 7.535], [1.858, 5.904, 8.839], [0.033, 5.932, 10.339], [3.902, 0.093, 0.84], [5.925, 0.019, 2.096], [5.924, 1.968, 3.466], [3.915, 1.947, 4.788], [3.917, -0.023, 6.164], [5.929, -0.079, 7.441], [5.897, 1.861, 9.057], [3.792, 1.956, 10.456], [3.916, 3.849, 0.815], [5.923, 3.917, 2.092], [5.904, 5.903, 3.439], [3.898, 5.916, 4.765], [3.799, 3.946, 6.071], [5.92, 4.021, 7.445], [6.035, 6.03, 8.937], [3.923, 5.925, 10.335]]}}, "superlattice_before_relaxing": {"cell_A": [[7.874, 0.0, 0.0], [0.0, 7.874, 0.0], [0.0, 0.0, 33.368]], "symbols": ["Ge", "Si", "Ge", "Si", "Ge", "Si", "Ge", "Si", "Ge", "Ge", "Si", "Ge", "Ge", "Ge", "Ge", "Ge", "Si", "Si", "Ge", "Ge", "Ge", "Ge", "Ge", "Ge", "Ge", "Ge", "Ge", "Ge", "Ge", "Ge", "Ge", "Ge", "Ge", "Si", "Ge", "Si", "Ge", "Ge", "Si", "Ge", "Si", "Si", "Ge", "Ge", "Ge", "Ge", "Ge", "Ge", "Si", "Si", "Si", "Si", "Si", "Si", "Si", "Si", "Si", "Si", "Si", "Si", "Si", "Si", "Si", "Si", "Si", "Si", "Si", "Si", "Si", "Si", "Sn", "Si", "Si", "Si", "Si", "Si", "Si", "Sn", "Si", "Sn", "Si", "Si", "Si", "Si", "Si", "Si", "Si", "Si", "Si", "Si", "Si", "Si", "Si", "Si", "Si", "Si"], "positions_A": [[0.004, 0.023, 0.731], [1.986, 7.858, 2.108], [1.946, 1.937, 3.506], [0.005, 1.952, 4.903], [0.031, 0.024, 6.314], [1.961, 0.008, 7.726], [1.945, 1.933, 9.142], [0.009, 1.954, 10.547], [0.01, 3.913, 0.679], [1.96, 3.957, 2.131], [1.967, 5.938, 3.479], [0.029, 5.923, 4.881], [0.004, 3.914, 6.278], [1.963, 3.928, 7.73], [1.968, 5.939, 9.113], [0.005, 5.919, 10.541], [3.933, 0.001, 0.757], [5.888, 0.007, 2.085], [5.929, 1.93, 3.512], [3.933, 1.957, 4.91], [3.907, 0.001, 6.344], [5.915, 0.006, 7.72], [5.929, 1.961, 9.167], [3.928, 1.93, 10.57], [3.928, 3.936, 0.709], [5.915, 3.927, 2.106], [5.906, 5.94, 3.482], [3.907, 5.919, 4.887], [3.933, 3.938, 6.309], [5.91, 3.933, 7.725], [5.906, 5.914, 9.136], [3.932, 5.944, 10.564], [0.004, 0.023, 11.969], [1.986, 7.858, 13.345], [1.946, 1.937, 14.743], [0.005, 1.952, 16.14], [0.01, 3.913, 11.916], [1.96, 3.957, 13.368], [1.967, 5.938, 14.716], [0.029, 5.923, 16.118], [3.933, 0.001, 11.995], [5.888, 0.007, 13.323], [5.929, 1.93, 14.749], [3.933, 1.957, 16.147], [3.928, 3.936, 11.946], [5.915, 3.927, 13.343], [5.906, 5.94, 14.719], [3.907, 5.919, 16.124], [0.043, 7.866, 17.596], [1.952, 7.871, 18.976], [1.95, 1.948, 20.295], [0.02, 1.947, 21.639], [0.023, 0.0, 22.991], [1.949, 0.013, 24.398], [1.96, 1.965, 25.808], [0.132, 1.96, 27.301], [0.022, 3.958, 17.572], [1.951, 3.94, 18.976], [1.967, 5.923, 20.274], [0.037, 5.918, 21.618], [0.133, 3.927, 22.896], [1.944, 3.918, 24.39], [1.858, 5.904, 25.695], [0.033, 5.932, 27.195], [3.902, 0.093, 17.696], [5.925, 0.019, 18.952], [5.924, 1.968, 20.322], [3.915, 1.947, 21.644], [3.917, 7.851, 23.02], [5.929, 7.795, 24.296], [5.897, 1.861, 25.912], [3.792, 1.956, 27.311], [3.916, 3.849, 17.671], [5.923, 3.917, 18.948], [5.904, 5.903, 20.295], [3.898, 5.916, 21.621], [3.799, 3.946, 22.927], [5.92, 4.021, 24.3], [6.035, 6.03, 25.792], [3.923, 5.925, 27.191], [0.043, 7.866, 28.604], [1.952, 7.871, 29.984], [1.95, 1.948, 31.303], [0.02, 1.947, 32.647], [0.022, 3.958, 28.58], [1.951, 3.94, 29.984], [1.967, 5.923, 31.282], [0.037, 5.918, 32.627], [3.902, 0.093, 28.704], [5.925, 0.019, 29.96], [5.924, 1.968, 31.33], [3.915, 1.947, 32.652], [3.916, 3.849, 28.679], [5.923, 3.917, 29.957], [5.904, 5.903, 31.303], [3.898, 5.916, 32.629]]}, "superlattice_after_relaxing": {"cell_A": [[7.874, 0.0, 0.0], [0.0, 7.874, 0.0], [0.0, 0.0, 33.368]], "symbols": ["Ge", "Si", "Ge", "Si", "Ge", "Si", "Ge", "Si", "Ge", "Ge", "Si", "Ge", "Ge", "Ge", "Ge", "Ge", "Si", "Si", "Ge", "Ge", "Ge", "Ge", "Ge", "Ge", "Ge", "Ge", "Ge", "Ge", "Ge", "Ge", "Ge", "Ge", "Ge", "Si", "Ge", "Si", "Ge", "Ge", "Si", "Ge", "Si", "Si", "Ge", "Ge", "Ge", "Ge", "Ge", "Ge", "Si", "Si", "Si", "Si", "Si", "Si", "Si", "Si", "Si", "Si", "Si", "Si", "Si", "Si", "Si", "Si", "Si", "Si", "Si", "Si", "Si", "Si", "Sn", "Si", "Si", "Si", "Si", "Si", "Si", "Sn", "Si", "Sn", "Si", "Si", "Si", "Si", "Si", "Si", "Si", "Si", "Si", "Si", "Si", "Si", "Si", "Si", "Si", "Si"], "positions_A": [[-0.004, -0.012, 0.689], [1.993, 7.85, 2.057], [1.945, 1.939, 3.46], [0.008, 1.951, 4.881], [0.034, 0.025, 6.306], [1.958, 0.01, 7.733], [1.943, 1.931, 9.161], [0.011, 1.952, 10.578], [-0.01, 3.954, 0.653], [1.97, 3.968, 2.079], [1.979, 5.939, 3.45], [0.032, 5.926, 4.857], [0.005, 3.915, 6.267], [1.961, 3.926, 7.737], [1.967, 5.941, 9.128], [0.008, 5.92, 10.571], [3.94, 0.006, 0.678], [5.88, 0.005, 2.049], [5.929, 1.928, 3.486], [3.928, 1.955, 4.889], [3.904, 0.006, 6.345], [5.917, 0.007, 7.727], [5.93, 1.96, 9.189], [3.925, 1.927, 10.601], [3.947, 3.934, 0.642], [5.904, 3.935, 2.091], [5.892, 5.948, 3.467], [3.902, 5.922, 4.886], [3.931, 3.933, 6.306], [5.912, 3.931, 7.731], [5.906, 5.915, 9.155], [3.929, 5.945, 10.593], [0.006, 0.023, 12.014], [1.986, 7.857, 13.408], [1.947, 1.934, 14.825], [-0.011, 1.955, 16.221], [0.016, 3.911, 11.953], [1.958, 3.954, 13.431], [1.964, 5.936, 14.789], [0.019, 5.915, 16.203], [3.931, -0.001, 12.04], [5.888, 0.006, 13.376], [5.929, 1.94, 14.797], [3.951, 1.962, 16.232], [3.921, 3.936, 11.985], [5.916, 3.926, 13.377], [5.91, 5.929, 14.768], [3.918, 5.907, 16.192], [-0.014, 7.896, 17.583], [1.971, 7.88, 18.878], [1.983, 1.937, 20.241], [0.026, 1.942, 21.576], [0.029, 0.006, 22.962], [1.946, 0.016, 24.384], [1.959, 1.966, 25.8], [0.14, 1.962, 27.304], [-0.002, 3.91, 17.572], [1.969, 3.924, 18.916], [1.964, 5.929, 20.206], [0.053, 5.918, 21.596], [0.141, 3.916, 22.862], [1.941, 3.914, 24.375], [1.855, 5.903, 25.68], [0.038, 5.934, 27.191], [3.952, -0.011, 17.592], [5.904, -0.01, 18.95], [5.894, 1.967, 20.287], [3.913, 1.944, 21.635], [3.914, 7.847, 23.007], [5.933, 7.797, 24.281], [5.897, 1.861, 25.912], [3.784, 1.955, 27.313], [3.94, 3.942, 17.593], [5.907, 3.939, 18.936], [5.91, 5.898, 20.305], [3.883, 5.917, 21.594], [3.793, 3.948, 22.91], [5.926, 4.019, 24.28], [6.039, 6.031, 25.782], [3.919, 5.928, 27.186], [0.058, 7.865, 28.61], [1.947, 7.869, 30.039], [1.943, 1.973, 31.345], [-0.002, 1.966, 32.684], [0.027, 3.963, 28.587], [1.953, 3.95, 30.005], [1.972, 5.908, 31.356], [-0.019, 5.914, 32.637], [3.884, 0.094, 28.716], [5.928, 0.027, 29.937], [5.933, 1.962, 31.323], [3.939, 1.94, 32.651], [3.911, 3.851, 28.681], [5.921, 3.917, 29.953], [5.9, 5.919, 31.274], [3.955, 5.938, 32.665]]}, "notes_on_the_results": {"why_null": "Values of holes, small_cells_own_highest_level_above_the_valence_edge_eV and alignment_as_calculated that aren't known to be sound are left out."}, "run_times": ["r²SCAN+rVV10 relaxation of a strained layer in VASP, 2 runs (32 atoms): 1,492 to 1,808 s each on 16 vCPUs (AMD EPYC, Intel Xeon).", "r²SCAN and HSE06 levels of a strained layer in VASP, 2 runs (32 atoms): 831 to 2,568 s each on 16 vCPUs (Intel Xeon).", "r²SCAN levels of a strained layer, without and with spin–orbit coupling, in VASP, 2 runs (32 atoms): 242 to 1,702 s each on 16 vCPUs (AMD EPYC).", "r²SCAN relaxation of the superlattice in VASP (96 atoms): 861 s on 60 vCPUs (AMD EPYC)."]}